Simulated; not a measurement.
{"material": "Pa-3 PdAs₂(100) on Pnma Cr₃C₂(001)", "family": "joints between two conductors", "design": {"substrate": "Cr3C2", "film": "PdAs2", "fit": 1}, "method": "One abrupt interface between two stoichiometric slabs in vacuum, at 0 K, with the film strained to the substrate. Indices are on the axes of each space group's standard setting. Each crystal was relaxed beforehand in r²SCAN+rVV10 in VASP. The learned potential PET-MAD ranked its faces and endings, and with D3 chose the arrangement, and but for magnetic metals and some other magnets set the film's thinning and inner displacements and each slab's far face, which DFT holds as they are. r²SCAN+rVV10 in our DFT code (PAW, 480 eV, dipole correction) relaxed up to 6 Å on each side of the interface, and the same atoms of each slab alone, for up to three pairs of endings. The values are those of the pair with the highest work of separation less the cost of its two cuts, which is the potential's less what the bare slabs gain in DFT.", "check_against_measurements": {"summary": "The works were compared with published values for 30 pairs. The 6 pairs of solid elements, whose values rest on estimated surface energies, were 0.27 J/m² off (root mean square), but the 24 of a metal on a carbide, nitride or boride, mostly measured as liquid drops and then raised by 28% (the median by which the solid metals' calculated surface energies exceed their liquids' measured surface tensions), were 1.3 J/m² too high on average, and their differences hardly beat predicting none (1.15 against 1.26 J/m²). The work functions of 41 faces, nearly all of elements, were 0.31 eV off, and 0.11 eV too low on average. Works between other compounds, and the distance, are unchecked. About a fifth of the library was added after this comparison: most of its magnets, ordered alloys and semimetals, every crystal of over 24 atoms, and those with Pr, Nd or a noble gas.", "properties": {"work of separation": {"bar": "missed, with an error in a change of 1.18 J/m², against a bar of 0.45 and 1.44 for predicting no change", "least_change_taken_as_resolved": "1.45 J/m²"}, "contact potential": {"bar": "missed, with an error in a change of 0.41 eV, against a bar of 0.30 and 0.82 for predicting no change", "least_change_taken_as_resolved": "0.45 eV"}}}, "warnings": ["Cr₃C₂ is taken to have no magnetic order, and so has no spin here, whether or not r²SCAN would give it a moment.", "Nothing tests how far the two crystals would react in time, or whether this interface could be grown. Other faces, endings or oxygen contents can give very different values."], "caution": "Some of these results are doubtful; see the notes after them.", "substrate": {"formula": "Cr3C2", "space_group": "Pnma", "lattice_lengths_A": [5.432, 2.79, 11.383], "face": "(001)", "cells_in_the_ending": 1, "outer_planes_before_relaxing": "Cr, CrC at 0.4 Å, CrC at 1.8 Å, Cr at 2.2 Å", "on_the_relaxed_bare_face": "each element's outermost atom lies at a depth of 0.0 Å for Cr and 0.4 Å for C", "bare_work_function_eV": 4.79}, "film": {"formula": "PdAs2", "space_group": "Pa-3", "lattice_lengths_A": [6.01, 6.01, 6.01], "face": "(100)", "cells_in_the_ending": 1, "outer_planes_before_relaxing": "As₂, Pd₂ at 0.7 Å, As₂ at 1.4 Å", "on_the_relaxed_bare_face": "each element's outermost atom lies at a depth of 0.0 Å for As and 0.1 Å for Pd", "note": "The lattice lengths are the unstrained crystal's, and the bare levels the strained film's.", "bare_work_function_eV": 4.88}, "fit": "2 cells of PdAs₂(100) on 5 of Cr₃C₂(001), with [010] along [1-10], in 75.8 Å² and 148 atoms; the film is strained by +3.8% and +1.1% in the plane and −1.3% along its normal", "values": {"work_of_separation_J_per_m2": 2.94, "shortest_distance_across_A": 2.34, "contact_potential_eV": 0.09}, "standard_errors": {}, "definitions": {"work_of_separation_J_per_m2": "The energy to part the interface into two relaxed slabs, with the film still strained.", "shortest_distance_across_A": "The shortest distance between an atom of the substrate and one of the film.", "contact_potential_eV": "The film's work function less the substrate's, on the bare faces that join."}, "search": ["the learned potential PET-MAD, with D3's dispersion, relaxed 32 placings of 2 pairs of endings, and has a work of separation of 2.94 J/m² for this one", "Cr₃C₂ ends, before relaxing and in one cell of its face, in Cr, CrC at 0.4 Å, CrC at 1.8 Å, Cr at 2.2 Å", "PdAs₂ ends, before relaxing and in one cell of its face, in As₂, Pd₂ at 0.7 Å, As₂ at 1.4 Å"], "other_endings": ["in the same DFT with Cr₃C₂ ending in CrC, CrC at 0.9 Å, Cr at 2.3 Å, CrC at 2.7 Å, which ranks 1.17 J/m² behind: contact potential +0.59 eV and work of separation 1.77 J/m², with a bare work function of 4.29 eV for Cr₃C₂ and As–Cr nearest across (its joined cell's furthest atom, of As, moved 0.46 Å; less sure, for a rearranged bare slab)"], "bonding": "shortest distance across 2.34 Å (As–Cr, the film's atom first); contacts within 1.17 times their covalent radii and 0.7 Å of both atoms' shortest: As–Cr 14.5 per nm² at 2.34–2.84 Å, Pd–Cr 10.6 per nm² at 2.72–3.01 Å", "structure": {"cell_A": [[2.79, 5.432, 0.0], [-11.159, 5.432, 0.0], [0.0, 0.0, 35.84]], "symbols": "C Cr Cr C Cr Cr C C Cr Cr C Cr Cr C Cr Cr C C Cr Cr C Cr Cr C Cr Cr C C Cr Cr C Cr Cr C Cr Cr C C Cr Cr C Cr Cr C Cr Cr C C Cr Cr C Cr Cr C Cr Cr C C Cr Cr C Cr Cr C Cr Cr C C Cr Cr C Cr Cr C Cr Cr C C Cr Cr C Cr Cr C Cr Cr C C Cr Cr C Cr Cr C Cr Cr C C Cr Cr As As Pd Pd As As As As Pd Pd As As As As Pd Pd As As As As Pd Pd As As As As Pd Pd As As As As Pd Pd As As As As Pd Pd As As As As Pd Pd As As", "substrate_atoms": 100, "positions_from_the_learned_potential_A": [[-6.28, 8.59, 7.13], [-7.68, 7.23, 7.29], [-7.67, 9.83, 7.68], [-6.28, 5.9, 7.86], [-6.28, 8.24, 9.22], [-7.67, 6.19, 9.44], [-7.67, 9.62, 9.67], [-6.28, 6.76, 10.8], [-9.07, 4.73, 11.02], [-7.67, 8.09, 11.4], [-7.68, 10.33, 12.55], [-6.27, 6.44, 12.83], [-6.28, 9.17, 13.36], [-7.67, 7.62, 13.59], [-10.48, 5.38, 14.77], [-6.29, 7.48, 15.17], [-6.29, 9.45, 15.4], [-7.7, 6.81, 16.32], [-7.7, 8.92, 16.73], [-6.31, 5.57, 16.9], [-6.28, 3.15, 7.13], [-4.89, 7.23, 7.29], [-7.67, 4.4, 7.68], [-3.49, 5.9, 7.86], [-3.49, 8.24, 9.22], [-4.89, 6.19, 9.44], [-7.67, 4.19, 9.67], [-3.49, 6.76, 10.8], [-6.28, 4.73, 11.02], [-4.88, 8.09, 11.4], [-7.67, 4.88, 12.55], [-3.48, 6.44, 12.84], [-6.27, 3.74, 13.37], [-4.88, 7.61, 13.61], [-7.68, 5.35, 14.79], [-3.47, 7.47, 15.18], [-6.25, 4.03, 15.44], [-4.9, 6.84, 16.41], [-4.86, 8.86, 16.63], [-3.5, 5.63, 17.03], [-3.49, 3.15, 7.13], [-2.1, 7.23, 7.29], [-4.88, 4.4, 7.68], [-0.7, 5.9, 7.86], [-3.49, 2.8, 9.22], [-2.1, 6.19, 9.44], [-4.88, 4.19, 9.67], [-0.7, 6.76, 10.8], [-3.49, 4.73, 11.02], [-4.88, 2.66, 11.4], [-4.88, 4.89, 12.55], [-0.7, 6.45, 12.84], [-3.49, 3.76, 13.39], [-2.09, 7.63, 13.62], [-4.87, 5.39, 14.86], [-3.49, 2.05, 15.19], [-3.49, 4.06, 15.48], [-2.07, 6.82, 16.44], [-4.86, 3.42, 16.75], [-0.65, 5.63, 17.16], [-9.07, 8.59, 7.13], [0.69, 1.8, 7.29], [0.69, 4.4, 7.68], [-9.07, 5.9, 7.86], [-9.07, 8.24, 9.22], [-10.46, 6.19, 9.44], [0.7, 4.19, 9.67], [-9.07, 6.76, 10.8], [2.09, 4.73, 11.02], [0.7, 2.66, 11.4], [0.69, 4.89, 12.55], [-9.07, 6.44, 12.82], [-9.08, 9.18, 13.36], [0.69, 2.19, 13.59], [0.68, 5.38, 14.85], [-9.08, 7.47, 15.15], [-9.07, 9.44, 15.4], [0.71, 1.42, 16.39], [0.67, 3.47, 16.68], [-9.09, 5.51, 16.86], [-0.7, 3.15, 7.13], [-2.1, 1.8, 7.29], [-2.1, 4.4, 7.68], [-0.7, 0.46, 7.86], [-0.7, 2.8, 9.22], [0.69, 6.19, 9.44], [-2.09, 4.19, 9.67], [-0.7, 1.32, 10.8], [-0.7, 4.73, 11.02], [-2.09, 2.66, 11.4], [-2.09, 4.89, 12.55], [-0.71, 1.01, 12.82], [-0.7, 3.75, 13.36], [-2.1, 2.2, 13.61], [-2.08, 5.39, 14.88], [-0.69, 2.04, 15.16], [-0.7, 4.07, 15.41], [-2.08, 1.39, 16.38], [-2.05, 3.46, 16.66], [2.15, 5.52, 16.91], [0.69, 3.68, 28.71], [-1.42, 6.33, 28.7], [0.94, 6.03, 28.06], [-3.2, 4.76, 28.06], [-1.42, 3.04, 27.66], [-10.54, 5.69, 27.68], [-9.3, 8.51, 25.86], [-0.21, 5.82, 25.87], [-1.99, 7.54, 25.24], [-0.61, 3.42, 25.24], [-3.05, 3.81, 24.6], [-1.01, 1.03, 24.6], [0.4, 3.76, 22.9], [-1.66, 6.54, 22.96], [0.78, 6.17, 22.29], [-3.38, 4.81, 22.29], [-1.56, 3.17, 21.61], [-10.71, 5.8, 21.64], [-9.34, 8.79, 18.8], [-0.3, 5.88, 19.86], [-2.05, 7.54, 19.34], [-0.71, 3.55, 19.17], [-3.18, 3.82, 18.72], [-0.97, 1.17, 18.93], [-4.89, 6.4, 28.71], [-7.0, 9.05, 28.7], [-4.64, 8.75, 28.06], [-8.78, 7.47, 28.06], [-7.0, 5.75, 27.66], [-4.96, 2.98, 27.68], [-3.72, 5.79, 25.86], [-5.79, 8.54, 25.87], [-7.57, 10.25, 25.24], [-6.19, 6.13, 25.24], [-8.63, 6.53, 24.6], [-6.59, 3.75, 24.6], [-5.18, 6.49, 22.98], [-7.26, 9.26, 22.91], [-4.79, 8.89, 22.31], [-8.98, 7.51, 22.36], [-7.2, 5.87, 21.8], [-5.13, 3.06, 21.68], [-3.76, 5.86, 19.89], [-5.79, 8.61, 19.94], [-7.53, 10.32, 19.29], [-6.18, 6.21, 19.55], [-8.5, 6.48, 18.92], [-6.51, 3.86, 18.72]], "relaxed_positions_A": [[-6.28, 8.59, 7.13], [-7.68, 7.23, 7.29], [-7.67, 9.83, 7.68], [-6.28, 5.9, 7.86], [-6.28, 8.24, 9.22], [-7.67, 6.19, 9.44], [-7.67, 9.62, 9.67], [-6.28, 6.76, 10.8], [-9.07, 4.73, 11.02], [-7.67, 8.09, 11.4], [-7.68, 10.33, 12.54], [-6.28, 6.45, 12.83], [-6.28, 9.17, 13.35], [-7.68, 7.63, 13.6], [-10.48, 5.35, 14.8], [-6.29, 7.49, 15.16], [-6.29, 9.46, 15.41], [-7.69, 6.77, 16.29], [-7.69, 8.88, 16.74], [-6.31, 5.57, 16.9], [-6.28, 3.15, 7.13], [-4.89, 7.23, 7.29], [-7.67, 4.4, 7.68], [-3.49, 5.9, 7.86], [-3.49, 8.24, 9.22], [-4.89, 6.19, 9.44], [-7.67, 4.19, 9.67], [-3.49, 6.76, 10.8], [-6.28, 4.73, 11.02], [-4.88, 8.09, 11.4], [-7.67, 4.9, 12.55], [-3.48, 6.45, 12.83], [-6.27, 3.75, 13.36], [-4.88, 7.62, 13.62], [-7.67, 5.34, 14.79], [-3.48, 7.48, 15.16], [-6.27, 4.03, 15.43], [-4.89, 6.82, 16.41], [-4.87, 8.85, 16.67], [-3.5, 5.57, 16.9], [-3.49, 3.15, 7.13], [-2.1, 7.23, 7.29], [-4.88, 4.4, 7.68], [-0.7, 5.9, 7.86], [-3.49, 2.8, 9.22], [-2.1, 6.19, 9.44], [-4.88, 4.19, 9.67], [-0.7, 6.76, 10.8], [-3.49, 4.73, 11.02], [-4.88, 2.66, 11.4], [-4.88, 4.9, 12.54], [-0.7, 6.45, 12.83], [-3.49, 3.76, 13.38], [-2.09, 7.63, 13.64], [-4.88, 5.38, 14.85], [-3.48, 2.05, 15.17], [-3.49, 4.02, 15.45], [-2.08, 6.81, 16.44], [-4.88, 3.41, 16.76], [-0.69, 5.56, 16.99], [-9.07, 8.59, 7.13], [0.69, 1.8, 7.29], [0.69, 4.4, 7.68], [-9.07, 5.9, 7.86], [-9.07, 8.24, 9.22], [-10.46, 6.19, 9.44], [0.7, 4.19, 9.67], [-9.07, 6.76, 10.8], [2.09, 4.73, 11.02], [0.7, 2.66, 11.4], [0.69, 4.91, 12.55], [-9.07, 6.45, 12.82], [-9.08, 9.18, 13.36], [0.69, 2.2, 13.6], [0.69, 5.35, 14.84], [-9.09, 7.47, 15.13], [-9.07, 9.42, 15.42], [0.7, 1.36, 16.38], [0.67, 3.42, 16.7], [-9.08, 5.51, 16.89], [-0.7, 3.15, 7.13], [-2.1, 1.8, 7.29], [-2.1, 4.4, 7.68], [-0.7, 0.46, 7.86], [-0.7, 2.8, 9.22], [0.69, 6.19, 9.44], [-2.09, 4.19, 9.67], [-0.7, 1.32, 10.8], [-0.7, 4.73, 11.02], [-2.09, 2.66, 11.4], [-2.1, 4.9, 12.55], [-0.71, 1.02, 12.82], [-0.7, 3.75, 13.36], [-2.1, 2.2, 13.62], [-2.09, 5.36, 14.85], [-0.69, 2.03, 15.15], [-0.7, 4.04, 15.41], [-2.09, 1.33, 16.36], [-2.06, 3.41, 16.68], [2.12, 5.52, 16.93], [0.8, 3.72, 28.75], [-1.31, 6.37, 28.75], [1.05, 6.07, 28.11], [-3.09, 4.8, 28.1], [-1.31, 3.08, 27.71], [-10.43, 5.73, 27.72], [-9.19, 8.55, 25.9], [-0.1, 5.86, 25.91], [-1.87, 7.57, 25.28], [-0.5, 3.46, 25.28], [-2.93, 3.85, 24.64], [-0.89, 1.07, 24.64], [0.46, 3.8, 22.93], [-1.58, 6.61, 22.99], [0.83, 6.22, 22.34], [-3.31, 4.87, 22.35], [-1.51, 3.22, 21.64], [-10.67, 5.86, 21.68], [-9.32, 8.85, 18.82], [-0.23, 5.93, 19.96], [-1.99, 7.56, 19.35], [-0.68, 3.63, 19.18], [-3.18, 3.88, 18.72], [-0.93, 1.23, 18.96], [-4.78, 6.44, 28.75], [-6.89, 9.09, 28.75], [-4.53, 8.79, 28.11], [-8.67, 7.51, 28.1], [-6.89, 5.79, 27.71], [-4.85, 3.02, 27.72], [-3.61, 5.83, 25.9], [-5.68, 8.58, 25.91], [-7.45, 10.29, 25.28], [-6.08, 6.17, 25.28], [-8.51, 6.57, 24.64], [-6.47, 3.79, 24.64], [-5.11, 6.53, 23.0], [-7.19, 9.33, 22.95], [-4.73, 8.93, 22.36], [-8.91, 7.57, 22.41], [-7.14, 5.91, 21.83], [-5.07, 3.12, 21.71], [-3.7, 5.89, 20.02], [-5.74, 8.68, 19.99], [-7.49, 10.38, 19.33], [-6.09, 6.27, 19.53], [-8.43, 6.55, 18.97], [-6.46, 3.9, 18.76]], "largest_force_eV_per_A": 0.012}, "notes_on_the_results": {"warnings": ["The joined cell has rearranged, moving an atom of As in PdAs₂ by 1.3 Å, and another search could end elsewhere.", "Alone, the slab of PdAs₂ has rearranged, moving an atom of As by 1.3 Å. Its bare levels are that slab's, and the work is measured against it."]}, "run_times": ["structure search with the learned potential PET-MAD and D3 (148 atoms): 308 s on 16 vCPUs (AMD EPYC).", "r²SCAN+rVV10 relaxation of a slab in our DFT code, 5 runs (48 to 148 atoms): 121 to 2,212 s each on 16 vCPUs (AMD EPYC, Intel Xeon).", "r²SCAN+rVV10 single point of a slab in our DFT code, 5 runs (48 to 148 atoms): 87 to 612 s each on 16 vCPUs (AMD EPYC, Intel Xeon)."]}